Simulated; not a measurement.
{"formula": "NaI·2H2O", "space_group": "P-1", "property": "Bader charges", "method": {"name": "r²SCAN+rVV10, with Bader's analysis of the density", "program": "our DFT code", "known_error": "In our tests on over 100 crystals, our DFT code's and VASP's mean charges of an element differed by 0.01 e in the median, and by about 0.3 e at most, in perchlorates, where our DFT code's match a calculation with all the electrons."}, "notes": ["A Bader charge is not an oxidation state: in a salt it's usually smaller, and in an alloy it also counts how the atoms share the space.", "Our own script averages the atoms' charges, and gives any maximum of the density on a bond between two like atoms of a non-metal or metalloid to those atoms.", "The values leave out spin–orbit coupling.", "The remaining notes are on the crystal's structure and ground state.", "The gap in r²SCAN+rVV10 is typically 20 to 30% too narrow, by our tests.", "With spin–orbit coupling a gap in r²SCAN+rVV10 is usually too narrow, so it needn't be nearer the real one than the gap without."], "values": {"mean_charges_e": {"Na": 0.88, "O": -1.25, "H": 0.59, "I": -0.74}, "mean_basin_volumes_Å3": {"Na": 8.9, "O": 20.1, "H": 2.7, "I": 55.0}}, "structure": {"cell": {"a": 5.857, "b": 7.066, "c": 7.076, "alpha": 109.6, "beta": 98.53, "gamma": 114.44}, "sites": [["Na", "2i", 0.1815, 0.3588, 0.0176], ["O", "2i", 0.2172, 0.7195, 0.2126], ["O", "2i", 0.3802, 0.5133, 0.7894], ["H", "2i", 0.2049, 0.7603, 0.3552], ["H", "2i", 0.2862, 0.3893, 0.6453], ["H", "2i", 0.34, 0.6322, 0.7825], ["H", "2i", 0.3861, 0.8458, 0.2298], ["I", "2i", 0.1318, 0.8768, 0.7223]], "relaxed_in": "r²SCAN+rVV10", "starting_structure": "a measured one from the Crystallography Open Database"}, "ground_state": {"method": "r²SCAN+rVV10", "program": "our DFT code", "energy_above_hull_meV_per_atom": 0, "magnetic_order": "none"}, "notes_on_the_results": {"notes": ["The basins leave out 3% of the cell, where the density is under 0.001 electrons per bohr³."]}, "run_times": {"this_property": ["Our DFT code, r²SCAN+rVV10 single point with Bader charges (16 atoms, 180 k-points): 10 s on 16 vCPUs (AMD EPYC)."]}}